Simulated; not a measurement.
{"formula": "Mn2FeRuN4", "space_group": "P1", "property": "altermagnetism and spin splitting", "method": {"name": "r²SCAN", "program": "dft", "known_error": "Its classing of a given order agreed with a second analysis for all 137 antiferromagnets in our tests, so it is as sure as the calculated order and structure."}, "notes": ["The remaining notes are on the crystal's structure and ground state.", "r²SCAN can give a metal moments that are too large, or that the real one lacks, and can choose the wrong order."], "caution": "The crystal's structure or ground state is in some doubt; see the notes after the results.", "values": {"is_altermagnet": false, "largest_spin_moment_within_a_sphere_μB": 2.77}, "structure": {"cell": {"a": 4.398, "b": 4.461, "c": 5.403, "alpha": 113.95, "beta": 113.52, "gamma": 90.21}, "sites": [["Mn", "1a", 0, 0, 0], ["Mn", "1a", 0.247, 0.728, 0.505], ["Fe", "1a", 0.4506, 0.4796, 0.9968], ["Ru", "1a", 0.7138, 0.2628, 0.4958], ["N", "1a", 0.096, 0.1021, 0.7243], ["N", "1a", 0.3555, 0.8651, 0.2527], ["N", "1a", 0.6181, 0.6306, 0.7828], ["N", "1a", 0.8512, 0.3673, 0.2407]], "relaxed_in": "r²SCAN", "starting_structure": "a calculated one from the Open Quantum Materials Database"}, "ground_state": {"method": "r²SCAN", "program": "dft", "energy_above_hull_meV_per_atom": 166, "magnetic_order": "antiferromagnetic"}, "notes_on_the_results": {"notes": ["In the calculated order, spins are opposed in all of the Fe–Mn1 pairs at 2.92 Å and in all of the Fe–Mn2 pairs at 3.01 Å. An element's sites are numbered as they come in the structure. The real crystal's pattern can be another.", "It isn't an altermagnet, since a translation takes one spin's atoms to the other's, which makes the two spins' bands the same at every k-point. None of the orders that were searched is one.", "The remaining notes are on the crystal's structure and ground state.", "The crystal's relaxation began in space group I-4 with 8 atoms in the primitive cell, and didn't keep that symmetry.", "Against the structure on which the magnetic orders were first compared, the lowest one's relaxation strains the crystal by up to 2.1% and shifts atoms by up to 0.15 Å."]}}